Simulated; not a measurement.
{"formula": "CuMnIn2Se4", "space_group": "I-42m", "property": "phonon spectrum", "method": {"name": "harmonic phonons by finite displacements in r²SCAN+rVV10", "program": "Our DFT code for the forces and phonopy 4.13 for the interpolation, with our own scripts for the force constants and sums", "known_error": "In our tests of r²SCAN, 11 of 136 crystals with a measured structure had an imaginary mode, and in 7 crystals whose lowest mode was at 20i to 73i cm⁻¹, VASP's lay within 9 cm⁻¹ of it."}, "notes": ["The force constants are from frozen waves at 4 distinct wavevectors, on a superlattice that is at least 11 Å across.", "The electrons are smeared by 0.15 eV, which weakens any anomaly that comes from the Fermi surface.", "The zone's boundary is listed only where a wave doubles the cell.", "The k-points can move a metal's low modes far: in our tests a denser mesh raised one by half in one metal, and made a large imaginary one real in another.", "The dispersion's lines are in the reciprocal axes of the conventional cell, and run from Γ up to the wave that doubles the primitive cell. A point with * is interpolated, which is least sure for the lowest branches, and can make a real mode imaginary.", "A negative frequency is an imaginary one.", "Wavevectors q are in the reciprocal axes of the conventional cell.", "The remaining notes are on the crystal's structure and ground state.", "Without a U, r²SCAN+rVV10 can turn an insulating sulfide or selenide with moments into a metal, as r²SCAN did GaV₄S₈ in our tests, though most such metals had no gap in HSE06 either.", "r²SCAN+rVV10 can give a metal moments that are too large, or that the real one lacks, and can choose the wrong order."], "caution": "Some of these results are doubtful; see the notes after them.", "values": {"has_imaginary_modes": true, "most_imaginary_frequency_cm-1": -85, "most_imaginary_at": "Γ", "highest_frequency_cm-1": 214, "optical_frequencies_at_gamma_cm-1": [-85, 44, 44, 56, 63, 63, 67, 146, 146, 146, 156, 164, 175, 175, 181, 182, 182, 195, 201, 209, 209], "frequencies_at_zone_boundary_cm-1": {"q = (1/2, 1/2, 0)": [-21, 28, 31, 37, 39, 43, 47, 60, 70, 104, 122, 129, 143, 143, 169, 177, 178, 181, 181, 182, 195, 200, 204, 205], "q = (1/2, 0, 1/2)": [33, 36, 40, 42, 43, 53, 63, 64, 74, 87, 104, 116, 134, 146, 170, 174, 174, 185, 187, 188, 192, 192, 212, 212], "q = (0, 0, 1)": [36, 36, 40, 45, 45, 48, 48, 55, 79, 82, 114, 146, 149, 149, 169, 177, 177, 182, 183, 183, 188, 200, 209, 209]}, "dispersion_cm-1": {"(ζ, 0, 0)": {"ζ = 0": [-85, 0, 0, 0, 44, 44, 56, 63, 63, 67, 146, 146, 146, 156, 164, 175, 175, 181, 182, 182, 195, 201, 209, 209], "ζ = 1/4*": [-52, 19, 25, 37, 46, 53, 58, 58, 64, 71, 125, 136, 139, 148, 167, 174, 176, 183, 186, 188, 193, 195, 211, 212], "ζ = 1/2*": [31, 32, 41, 42, 55, 56, 58, 65, 72, 85, 103, 117, 133, 147, 172, 172, 174, 186, 187, 189, 192, 192, 212, 212], "ζ = 3/4*": [34, 37, 40, 43, 46, 49, 49, 60, 89, 89, 98, 135, 139, 150, 171, 173, 178, 182, 185, 186, 192, 197, 210, 210], "ζ = 1": [36, 36, 40, 45, 45, 48, 48, 55, 79, 82, 114, 146, 149, 149, 169, 177, 177, 182, 183, 183, 188, 200, 209, 209]}, "(ζ, ζ, 0)": {"ζ = 0": [-85, 0, 0, 0, 44, 44, 56, 63, 63, 67, 146, 146, 146, 156, 164, 175, 175, 181, 182, 182, 195, 201, 209, 209], "ζ = 1/8*": [-69, 9, 18, 31, 46, 49, 54, 59, 66, 69, 135, 141, 146, 146, 165, 176, 179, 180, 182, 189, 194, 198, 208, 212], "ζ = 1/4*": [-19, 27, 30, 40, 49, 50, 54, 65, 73, 78, 107, 126, 145, 145, 167, 176, 178, 181, 181, 190, 194, 196, 206, 213], "ζ = 3/8*": [24, 24, 32, 36, 41, 49, 52, 64, 69, 101, 113, 120, 143, 144, 168, 177, 180, 181, 182, 183, 196, 197, 205, 209], "ζ = 1/2": [-21, 28, 31, 37, 39, 43, 47, 60, 70, 104, 122, 129, 143, 143, 169, 177, 178, 181, 181, 182, 195, 200, 204, 205]}, "(0, 0, ζ)": {"ζ = 0": [-85, 0, 0, 0, 44, 44, 56, 63, 63, 67, 146, 146, 146, 156, 164, 175, 175, 181, 182, 182, 195, 201, 209, 209], "ζ = 1/4*": [-74, 14, 14, 19, 44, 44, 61, 61, 61, 66, 140, 146, 146, 153, 163, 176, 176, 183, 183, 186, 194, 199, 209, 209], "ζ = 1/2*": [-37, 26, 26, 39, 46, 46, 54, 54, 61, 76, 124, 148, 148, 149, 165, 176, 176, 183, 183, 191, 193, 196, 209, 209], "ζ = 3/4*": [32, 34, 34, 47, 47, 49, 49, 56, 60, 101, 102, 147, 149, 149, 167, 177, 177, 183, 183, 186, 191, 198, 209, 209], "ζ = 1": [36, 36, 40, 45, 45, 48, 48, 55, 79, 82, 114, 146, 149, 149, 169, 177, 177, 182, 183, 183, 188, 200, 209, 209]}}, "density_of_states": {"bin_width_cm-1": 20, "percent_of_modes": [2, 11, 16, 8, 4, 6, 5, 7, 13, 20, 8], "percent_imaginary": 0.9}, "mean_frequency_cm-1": null, "zero_point_energy_meV_per_atom": null, "vibrational_entropy_J_per_K_mol_atoms": null, "isochoric_heat_capacity_J_per_K_mol_atoms": null}, "structure": {"cell": {"a": 5.998, "c": 11.625}, "sites": [["Cu", "2a", 0, 0, 0], ["Mn", "2b", 0, 0, 0.5], ["In", "4d", 0, 0.5, 0.25], ["Se", "8i", 0.2433, 0.2433, 0.1102]], "relaxed_in": "r²SCAN+rVV10", "starting_structure": "a calculated one from the Alexandria database"}, "ground_state": {"method": "r²SCAN+rVV10", "program": "our DFT code", "energy_above_hull_meV_per_atom": 120, "magnetic_order": "ferromagnetic"}, "notes_on_the_results": {"notes": ["The imaginary modes weren't calculated again with more k-points, although too few can make one where the bands are steep.", "There are imaginary modes at 2 of the 4 wavevectors that were calculated. The lowest calculated mode is 85i cm⁻¹ at Γ. It has 100% of its kinetic energy on Se, and moves the atoms mostly perpendicular to c. Se moves furthest. So in r²SCAN the crystal would distort at 0 K, but that functional can invent such a mode in a magnetic metal. In our test it gave a stable ferromagnet (hcp Co) a mode of about 250i cm⁻¹ in two codes, where PBEsol has a real one at 266 cm⁻¹.", "The sums over the modes don't count as values, since they need every mode to be real. With every imaginary mode, which is 0.9% of all, taken as a real one of the same size, the sums over the zone give a mean frequency of 121 cm⁻¹, a zero-point energy of 22.5 meV per atom, and at 298 K an entropy of 44.0 and a heat capacity of 24.1 J/(K·mol of atoms). The lowest gap in the spectrum runs from 156 to 163 cm⁻¹.", "The forces are those of its calculated ferromagnetic order at 0 K."]}, "run_times": {"this_property": ["Our DFT code, r²SCAN+rVV10 single point, 35 runs (spin-polarised): from 19 s (8 atoms, 576 k-points) to 3.0 min (16 atoms, 288 k-points) on 16 vCPUs (AMD EPYC), summing to 72 min.", "phonopy, phonon spectrum and thermal properties from given force constants (8 atoms): 2 s on 4 vCPUs (Intel Xeon).", "phonopy, phonon density of states from given force constants (8 atoms): 1 s on 4 vCPUs (Intel Xeon).", "phonopy, phonon dispersion from given force constants (8 atoms): 3 s on 4 vCPUs (Intel Xeon).", "Together these used 19 vCPU-hours."]}}